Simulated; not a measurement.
{"step": "Si(CH3)(N(C(CH3)(NCH3))(CH3))* → Me-amd* + SiCH3*", "abbreviations": {"Me-amd": "N,N'-dimethylacetamidinate, C4H9N2"}, "face": "Ni(111)", "about": "Part of a network of reactions for the thermal atomic layer deposition of Ni on itself. The slab was cut from the crystal at rev-vdW-DF2's lattice (a = 3.497 Å), and is 6.1 Å thick, with its lowest 50% of atoms held. It's a magnet in rev-vdW-DF2, with up to 0.7 μB on an atom, and the learned potentials that proposed its structures take no spin. In rev-vdW-DF2's tests of this slab with Cl, CO and an adatom, a finer k-mesh than the energies' moved an energy of adsorption by up to 0.01 eV (0.8%), a wider cell (where the site was the same) by 0.007 eV (0.4%), and more held layers by 0.01 eV (0.6%), where the percentages are of those energies' mean size. r²SCAN+rVV10 makes the clean slab a stronger magnet than rev-vdW-DF2 does (0.81 μB an atom against 0.65), and can stand apart on it: counted from CH₄ and H₂, it puts a C atom 0.48 eV higher, against at most 0.13 on the pure metals without spin.", "method": "Plane-wave PAW DFT in our DFT code. rev-vdW-DF2 made the structures and vibrations, from starts that learned potentials proposed, and r²SCAN+rVV10, optB88-vdW and RPBE are single points on those structures. optB88-vdW is close kin to rev-vdW-DF2, so their agreement shows little, and RPBE has no dispersion, so it binds large fragments too weakly. A star marks what is adsorbed. Each fragment is alone in its cell on a clean face, where a film that grows is crowded and rough. Energies are electronic, with no zero-point energy unless they say so. The slab is Ni64, with its lowest 32 atoms held, in a cell of 0.85 nm² by 25 Å, with a dipole correction. Its k-mesh is 2×2 shifted for structures and 3×3 shifted for energies, which are extrapolated from a Gaussian smearing of 0.2 eV. Each energy had a search for lower electronic states. rev-vdW-DF2's also tested for a magnet, and the other methods have spin only where it found one. Wavenumbers are with the slab held still, so by the reduced mass the stretch of a bond to one of its atoms is too low, by up to about half where that atom is much the lighter. Reactants and products are each at their lowest found, and apart, from runs that aren't among those timed here. Atoms count as bonded within 1.22 times the sum of their covalent radii plus 0.1 Å, and hollows of different stacking aren't told apart.", "search": "The learned potential PET-MAD began 18 scans and 40 guesses with the bonds half made, and refined the lowest, which it also tried at 24 other places. Another learned potential climbed from 32 copies of the lowest tops. DFT tried 3 of the lowest paths, and a lower one may exist. Moves between sites and conformers are taken to be faster than the step. One calculator jumped between all these structures, which is the likely cause of any warning on its trajectory's energy.", "known_errors": ["Against 15 barriers of small molecules on Ru, Rh, Ir and NiAl, derived from measurements (three are those of functionals that match molecular beams, one of them RPBE), the mean absolute error was 0.41 eV (46% of the mean size) in rev-vdW-DF2, 0.50 (55%) in r²SCAN+rVV10, 0.35 (39%) in optB88-vdW and 0.16 (18%) in RPBE. On average rev-vdW-DF2 put the 7 from the gas 0.56 eV (77%) too low, the 5 splittings on the surface 0.29 eV (31%) too low and the 3 recombinations 0.28 eV (22%) too high. In rev-vdW-DF2, 29 differences between them of over 0.2 eV (0.87 on average) were 58% off, and 86% had the right sign. So rev-vdW-DF2 missed our pass mark (0.2 eV and 25%, with differences under 50% off and 85% right in sign). RPBE met it. Trends between faces are barely tested. No measured case had a halogen, a precursor or a large ligand, or was on Mo or a silicide.", "A random 162 steps were searched again on PET-MAD alone, about three times as hard and from another seed. In rev-vdW-DF2 its top was over 0.1 eV lower (about 14% of a typical barrier) in 24, and that much higher in 11. Only 10 of the lower ones were converged saddles that lead to the products, and those were at most 0.5 eV lower.", "As a test of the program alone, VASP made r²SCAN+rVV10 single points on the same structures for 1099 steps of smaller fragments without spin. Its barriers differed from our DFT code's by a mean 0.004 eV (0.6% of their mean size), and by at most 0.03."], "outcome": "The top is a saddle that was converged on DFT's forces, with a negative curvature along its mode. DFT relaxations from its two sides gave the structures before and after it. Those could stop at 0.05 eV/Å, so either may be a shelf and no true minimum.", "top_above_the_reactants_eV": {"rev-vdW-DF2": 0.21, "r²SCAN+rVV10": 0.28, "optB88-vdW": 0.21, "RPBE": 0.2, "range": "0.08 eV, 36% of their mean size (0.07 eV without RPBE)"}, "reaction_energy_eV": {"rev-vdW-DF2": -0.12, "r²SCAN+rVV10": -0.17, "optB88-vdW": -0.08, "RPBE": -0.19, "range": "0.11 eV, 79% of their mean size (0.09 eV without RPBE)", "signs": "agree"}, "rates": {"about": "By transition-state theory, at kT/h over the highest in free energy of the top and the two sides, with no tunnelling, diffusion or count of equivalent paths. Where two fragments meet, a constant is per site, and is to be multiplied by both coverages. The adsorbate's atoms vibrate harmonically on a rigid slab, with imaginary modes and those under 50 cm⁻¹ raised to that, which understates the entropy of what is loosely bound.", "°C": [200, 300, 400], "forward": {"rev-vdW-DF2_zero_point_change_to_the_top_eV": -0.03, "rev-vdW-DF2_prefactor_over_the_top_at_300_°C_per_s": "5.2e+12", "log10_rate_constant_per_s": {"rev-vdW-DF2": [10.8, 11.1, 11.4], "r²SCAN+rVV10": [10.0, 10.5, 10.8], "optB88-vdW": [10.8, 11.1, 11.4], "RPBE": [10.9, 11.2, 11.5], "range": [0.9, 0.7, 0.7], "range_without_RPBE": [0.8, 0.6, 0.6]}}, "backward": {"rev-vdW-DF2_zero_point_change_to_the_top_eV": 0.01, "rev-vdW-DF2_prefactor_over_the_top_at_300_°C_per_s": "5.9e+11", "log10_rate_constant_per_s": {"rev-vdW-DF2": [8.2, 8.8, 9.2], "r²SCAN+rVV10": [6.9, 7.8, 8.4], "optB88-vdW": [8.7, 9.2, 9.6], "RPBE": [7.5, 8.3, 8.8], "range": [1.8, 1.4, 1.2], "range_without_RPBE": [1.8, 1.4, 1.2]}}}, "in_rev-vdW-DF2": {"apart": {"Si(CH3)(N(C(CH3)(NCH3))(CH3))*": "N to 1 Ni (×2); Si to 3 Ni", "Me-amd*": "N to 1 Ni; N to 2 Ni", "SiCH3*": "Si to 3 Ni"}, "along_the_path": {"before": {"eV_against_the_top_on_the_structures_mesh": -0.21, "parting_N11–Si16_Å": 1.92, "bonded": "N to 1 Ni (×2); Si to 3 Ni"}, "top": {"eV_against_the_top_on_the_structures_mesh": 0.0, "parting_N11–Si16_Å": 2.49, "bonded": "N to 1 Ni (×2); Si to 3 Ni"}, "after": {"eV_against_the_top_on_the_structures_mesh": -0.11, "parting_N11–Si16_Å": 3.3, "bonded": "N to 1 Ni (×2); Si to 3 Ni"}}, "at_the_top": {"bonds_to_the_slab_Å": {"N5–Ni(s)": [1.93], "N11–Ni(s)": [1.97], "Si16–Ni(s)": [2.15, 2.16, 2.36]}, "own_bonds_Å": {"C1–N5": 1.47, "N5–C6": 1.32, "C6–C7": 1.51, "C6–N11": 1.36, "N11–C12": 1.47, "Si16–C17": 1.88}, "bader_charge_e": 0.28, "bader_charges_e": {"C1": 0.32, "N5": -1.09, "C6": 0.99, "C7": 0.01, "N11": -1.1, "C12": 0.31, "Si16": 1.36, "C17": -0.71}, "work_function_eV": {"clean": 5.33, "with_it": 3.53}, "d_band_centre_of_the_bonded_atoms_when_clean_eV": -1.46, "moment_of_the_cell_μB": {"clean": 41.45, "with_it": 39.92}, "largest_move_of_a_slab_atom_Å": 0.2, "wavenumbers_cm-1": "148i 64 76 89 101 109 126 138 176 188 211 229 239 254 269 279 323 365 429 521 549 605 698 712 736 800 947 1000 1016 1069 1081 1094 1122 1126 1198 1326 1352 1368 1386 1393 1398 1406 1417 1423 1428 1439 1457 1504 2877 2884 2928 2937 2939 2949 2956 2960 3005 3019 3026 3074", "structure_Å": "C1 0.00 0.00 2.84; H2 -0.45 -0.31 3.80; H3 -0.80 0.45 2.24; H4 0.76 0.79 3.02; N5 0.56 -1.14 2.11; C6 1.23 -2.06 2.78; C7 1.65 -1.84 4.21; H8 2.72 -2.07 4.32; H9 1.49 -0.81 4.53; H10 1.11 -2.51 4.90; N11 1.58 -3.22 2.16; C12 2.48 -4.13 2.88; H13 2.14 -4.33 3.91; H14 3.51 -3.75 2.90; H15 2.49 -5.10 2.34; Si16 -0.50 -4.50 1.64; C17 -0.88 -4.63 3.48; H18 -1.79 -5.24 3.58; H19 -1.07 -3.63 3.90; H20 -0.06 -5.12 4.03; Ni(s) 0.43 -1.09 0.19; Ni(s) 1.67 -3.28 0.19; Ni(s) -2.02 -5.39 0.07; Ni(s) -0.85 -3.19 -0.03; Ni(s) 0.48 -5.48 -0.02"}}, "run_times": ["a search for a fragment's poses with the learned potential PET-MAD (84 atoms): 909 s on 16 vCPUs (Intel Xeon).", "a search for a step's saddles with the learned potential PET-MAD (84 atoms): 1,213 s on 16 vCPUs (AMD EPYC).", "rev-vdW-DF2 search for a saddle and its ends in our DFT code, with the learned potential PET-MAD choosing the steps (84 atoms): 1,938 s on 16 vCPUs (Intel Xeon).", "rev-vdW-DF2 relaxation of a slab in our DFT code (64 atoms): 78 s on 16 vCPUs (AMD EPYC).", "rev-vdW-DF2 single point on a slab in our DFT code, with a search for lower electronic states, 3 runs (64 to 84 atoms): 123 to 624 s each on 16 vCPUs (AMD EPYC, Intel Xeon).", "r²SCAN+rVV10 single point on a slab in our DFT code, with a search for lower electronic states, 2 runs (64 to 84 atoms): 743 to 859 s each on 16 vCPUs (AMD EPYC).", "optB88-vdW single point on a slab in our DFT code, with a search for lower electronic states, 2 runs (64 to 84 atoms): 463 to 678 s each on 16 vCPUs (Intel Xeon).", "RPBE single point on a slab in our DFT code, with a search for lower electronic states, 2 runs (64 to 84 atoms): 187 to 466 s each on 16 vCPUs (Intel Xeon).", "searches for saddles and their ends with a learned potential, and not DFT (84 atoms): 26 s on one shared H100.", "rev-vdW-DF2 force constants of an adsorbate by finite differences in our DFT code, 4 runs (84 atoms): 733 to 2,297 s each on 16 vCPUs (AMD EPYC, Intel Xeon)."]}